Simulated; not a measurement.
{"formula": "C6H5K2NaO7", "space_group": "P-1", "property": "band gap", "method": {"name": "HSE06, without phonons or spin–orbit coupling, but for the values that name the coupling", "program": "dft"}, "notes": ["Coordinates of k are in the reciprocal axes of the conventional cell."], "structure": {"cell": {"a": 5.444, "b": 7.608, "c": 11.073, "alpha": 82.37, "beta": 88.73, "gamma": 83.83}, "sites": [["K", "2i", 0.2363, 0.4572, 0.1369], ["K", "2i", 0.2511, 0.635, 0.4129], ["Na", "2i", 0.2481, 0.1289, 0.4038], ["H", "2i", 0.0084, 0.8225, 0.8172], ["H", "2i", 0.0419, 0.1187, 0.8671], ["H", "2i", 0.2643, 0.0016, 0.9697], ["H", "2i", 0.2761, 0.7025, 0.8853], ["H", "2i", 0.3482, -0.0253, 0.192], ["C", "2i", 0.2041, 0.7845, 0.8023], ["C", "2i", 0.2392, 0.0775, 0.8785], ["C", "2i", 0.2374, 0.6733, 0.6962], ["C", "2i", 0.2709, 0.0563, 0.656], ["C", "2i", 0.3333, 0.9546, 0.7839], ["C", "2i", 0.3759, 0.2429, 0.8767], ["O", "2i", 0.0493, 0.0673, 0.6227], ["O", "2i", 0.0462, 0.6206, 0.6553], ["O", "2i", 0.2623, 0.3783, 0.9138], ["O", "2i", 0.3999, 0.7667, 0.1588], ["O", "2i", 0.4071, 0.0912, 0.2023], ["O", "2i", 0.4415, 0.1222, 0.5933], ["O", "2i", 0.452, 0.6426, 0.654]], "relaxed_in": "r²SCAN+rVV10", "starting_structure": "a measured one from the Crystallography Open Database"}, "values": {"band_gap_eV": 6.24, "gap_type": "indirect", "valence_top_at": "zone-boundary point k = (0.5, 0.5, 0.5)", "conduction_bottom_at": "zone-boundary point k = (0, 0, 0.5)", "least_direct_gap_eV": 6.39, "least_direct_gap_at": "zone-boundary point k = (0, 0, 0.5)", "band_gap_with_spin_orbit_eV": 6.24}, "ground_state": {"method": "r²SCAN+rVV10", "program": "dft", "energy_above_hull_meV_per_atom": 104, "band_gap_eV": 4.95, "magnetic_order": "none"}, "notes_on_the_results": {"notes": ["Spin–orbit coupling doesn't change the gap in r²SCAN on this structure, and so is taken not to change HSE06's."], "on_the_method": {"known_error": "In our tests on 19 crystals other than halides to which it gave over 6 eV, HSE06 missed the measured gap, mostly an edge of absorption, by 0.65 eV on average, and was usually too narrow."}}, "run_times": {"this_property": ["HSE06 single point with band energies (42 atoms, 18 k-points, bands at 7 k-points): 49 s on 16 vCPUs (AMD EPYC).", "r²SCAN single point, 2 runs (42 atoms): 9 s (24 k-points) and 18 s (100 k-points) on 16 vCPUs (AMD EPYC).", "r²SCAN single point with band energies, 2 runs (42 atoms, 24 k-points): 18 s (bands at 67 k-points) and 22 s (bands at 110 k-points) on 16 vCPUs (AMD EPYC).", "r²SCAN+SOC single point with band energies (42 atoms, 24 k-points, with a search for the band edges over many further k-points): 33 s on 16 vCPUs (AMD EPYC).", "Together these used 40 vCPU-minutes.", "Of these, the runs added for a study of the band edges with spin–orbit coupling (methods run: r²SCAN, r²SCAN+SOC) used 27 vCPU-minutes.", "A calculation may also rest on runs that weren't added for it."]}}